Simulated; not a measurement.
{"formula": "Bi", "space_group": "C2/m", "property": "phonon-limited electrical resistivity", "method": {"name": "An attempt at harmonic phonons and their coupling to the electrons by linear response in r²SCAN, without spin–orbit coupling", "program": "dft", "known_error": "In our tests, several metals that have been made had an imaginary phonon in PBEsol, and of the 48 that didn't, three had one in r²SCAN."}, "notes": ["The run wasn't on the structure given, but on the one to which it relaxes again in r²SCAN without dispersion forces."], "caution": "The crystal's structure or ground state is in some doubt; see the notes after the results.", "structure": {"cell": {"a": 6.79, "b": 6.233, "c": 3.318, "beta": 109.23}, "sites": [["Bi", "4i", 0.2411, 0, 0.1223]], "relaxed_in": "r²SCAN+rVV10", "starting_structure": "a calculated one from the Materials Project"}, "values": {"resistivity_300K_microohm_cm": null}, "ground_state": {"method": "r²SCAN+rVV10", "program": "dft", "energy_above_hull_meV_per_atom": 66, "magnetic_order": "none"}, "notes_on_the_results": {"notes": ["No value is given. r²SCAN relaxes it to a rather different crystal.", "In r²SCAN it has an imaginary harmonic phonon, of 2.6i meV at q = (0, 0.25, 0.25) in the reciprocal axes of the cell that it relaxes to, in another space group. The crystal may distort, or be held by its atoms' own motion, or the functional may be wrong. A mode this small can also come from too few k-points. In that phonon, Bi has 100% of the atoms' mean square displacement. Of the mean square motion between Bi and its nearest neighbours (Bi), 50% is along the bonds and the rest across them. The run stops at the first phonon past about 2.5i meV, so any that it hadn't reached may be more strongly imaginary.", "The remaining notes are on the crystal's structure and ground state.", "Started from a learned potential's guess instead, DFT relaxes the crystal into another form, with space group Pm-3m and 33.80 Å³ per atom, which is 13 meV per atom lower.", "Another structure of this formula, a measured one (COD 9009658) in space group R-3m, lies 66 meV per atom below the crystal."]}, "run_times": {"this_property": ["r²SCAN single point (2 atoms, 144 k-points): 11 s on 4 vCPUs (Intel Xeon).", "r²SCAN relaxation, 3 runs (2 atoms): from 9 s (1,296 k-points, 4 steps) to 26 s (1,500 k-points, 18 steps) on 16 vCPUs (AMD EPYC), summing to 47 s.", "r²SCAN DFPT electron–phonon coupling with its ground state, Boltzmann resistivity and Eliashberg equations, stopped early after an imaginary phonon (2 atoms, 432 k-points, 16-point q-mesh): 2.4 min on 16 vCPUs (AMD EPYC).", "Together these used 52 vCPU-minutes."]}}